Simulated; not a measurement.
{"material": "amorphous B₆₉H₂₄N₇ at 2.274 g/cm³", "family": "covalent amorphous films", "design": {"base": "B", "second": "H", "second_percent": 24, "third": "N", "third_percent": 7, "fourth": null, "fourth_percent": 0, "packing": 99}, "nominal_atomic_percent": {"B": 69.0, "H": 24.0, "N": 7.0}, "method": "One cell of this glass, which learned potentials quenched from the melt and DFT then relaxed. One cell's values scatter about the glass's. Springs hindered gas molecules from forming while it was hot, and where there is Si they also hinder any O from bonding to C or H. The density is an input. So fast a quench leaves far more dangling bonds than a real film has, and the composition may really crystallise or unmix. VASP then calculated the cells in r²SCAN+rVV10 at one k-point, without spin. A cell counts as relaxed if no force is over 0.15 eV/Å. A learned potential proposes how the ions follow a strain or a field, and directions in which it slides are pinned. That can leave one cell's modulus a fifth too high. The moduli are Voigt's averages, an upper bound. Neighbours are counted within 0.4 Å of the sum of their covalent radii but not across four-membered rings, and their means are over the atoms other than hydrogen. The mean bond length averages each kind of bond's median, and leaves out bonds to hydrogen. The formation energy is from the elements' crystals and molecules, whose runs had their own cutoff and k-meshes, with no correction. The electrons' responses are plain r²SCAN's. The spectrum is of independent electrons on a finer mesh, with the empty bands raised by HSE06's shift. The index is at 633 nm, from ε∞ in a finite field, with that spectrum's dispersion. A defect's absorption can pull a cell's index below √ε∞.", "check_against_measurements": {"summary": "Against measurements on deposited films, at their measured densities, this method's mean error, and its root-mean-square error in a change, were: Young's modulus 15% high and 31% (9 cases, and 4 with no value); index 31% high and 76% (10 cases, and 7 with no value); dielectric constant κ 4% low and 23% (13 cases, and 1 with no value). Over amorphous materials of all sorts, they were 1% high and 2% for 50 bond lengths, and 1% high and 13% for 53 coordination numbers. The index did no better than predicting no change. No formation energy or thermal conductivity was compared.", "properties": {"Young's modulus": {"bar": "missed, with an error in a change of 31%, against a bar of 22% and 143% for predicting no change", "least_change_taken_as_resolved": "37%"}, "dielectric constant κ": {"bar": "missed, with an error in a change of 23%, against a bar of 15% and 40% for predicting no change", "least_change_taken_as_resolved": "27%"}, "mean bond length": {"bar": "missed, with an error in a change of 2.7% among films, against a bar of 2% and 22% for predicting no change", "least_change_taken_as_resolved": "4%"}, "mean coordination number": {"bar": "missed, with an error in a change of 13% (15% among films), against a bar of 10% and 69% for predicting no change", "least_change_taken_as_resolved": "17%"}}, "failed": {"refractive index": "an error in a change of 76%, against a bar of 3.5% and 18% for predicting no change"}}, "caution": "Some of these results are doubtful; see the notes after them.", "atoms_in_the_cell": {"B": 84, "H": 29, "N": 9}, "density_g_per_cm3": 2.274, "youngs_modulus_gpa": 306.998, "mean_coordination": 5.806, "mean_bond_length_angstrom": 1.747, "formation_energy_ev_per_atom": 0.038, "pressure_gpa": 11.606, "bulk_modulus_gpa": 185.867, "shear_modulus_gpa": 125.335, "hse06_gap_between_levels_at_gamma_ev": 1.127, "failures": ["It gave no response to a field. Its ε∞ was very uneven or far too large, as a level in the gap can make it, and is left out."], "structure_from_the_learned_potential": {"cubic_cell_side_angstrom": 9.191, "positions_angstrom": {"B": [[4.424, 7.936, 7.694], [8.371, 7.326, 7.445], [7.929, 3.953, 3.215], [0.854, 8.224, 1.178], [0.247, 2.344, 7.721], [3.377, 6.331, 3.566], [2.549, 7.311, 4.887], [2.794, 4.65, 3.45], [7.29, 2.175, 7.564], [0.852, 2.31, 6.161], [8.296, 8.931, 6.776], [6.733, 0.591, 1.519], [7.899, 4.425, 5.655], [6.797, 0.537, 7.628], [4.49, 3.967, 1.256], [5.332, 7.718, 0.014], [5.473, 6.589, 7.89], [2.773, 9.092, 4.944], [2.736, 1.125, 8.853], [4.362, 1.328, 9.144], [8.701, 8.833, 3.256], [3.342, 0.855, 1.299], [5.948, 8.978, 4.183], [4.257, 0.558, 4.074], [7.432, 0.661, 4.376], [6.666, 3.152, 8.93], [3.915, 3.567, 2.8], [7.107, 7.152, 8.758], [4.005, 0.904, 5.811], [3.783, 1.845, 2.854], [8.973, 7.61, 4.453], [2.767, 6.013, 0.852], [6.699, 8.956, 5.818], [5.037, 1.327, 1.527], [5.453, 5.4, 1.384], [6.612, 8.855, 0.106], [4.443, 4.92, 3.892], [7.936, 7.358, 2.954], [5.184, 2.706, 0.482], [2.32, 8.777, 1.864], [0.627, 0.686, 6.821], [7.537, 6.491, 4.324], [8.992, 3.331, 1.171], [2.047, 1.343, 2.317], [8.263, 2.61, 8.969], [5.15, 9.18, 6.741], [4.486, 6.786, 1.102], [6.542, 2.303, 1.547], [5.513, 2.269, 8.07], [6.25, 7.362, 3.4], [7.094, 2.194, 5.608], [3.092, 8.187, 3.483], [2.49, 1.322, 3.915], [0.35, 0.45, 2.055], [7.765, 7.526, 5.836], [6.173, 7.43, 5.053], [8.08, 8.673, 8.482], [4.165, 5.281, 0.315], [5.041, 6.341, 2.785], [8.445, 2.908, 6.103], [2.695, 7.768, 7.86], [7.017, 8.89, 2.857], [2.202, 2.569, 5.084], [1.987, 8.71, 0.026], [3.195, 7.142, 2.103], [0.016, 0.193, 0.31], [1.091, 1.014, 8.503], [0.458, 3.699, 8.885], [2.342, 3.035, 6.956], [1.512, 3.269, 1.129], [8.314, 1.609, 1.182], [1.774, 2.58, 8.739], [6.963, 6.427, 7.045], [5.239, 0.124, 8.415], [5.421, 4.32, 2.646], [2.151, 5.788, 2.415], [2.039, 0.051, 7.574], [0.441, 2.202, 2.26], [9.028, 0.161, 4.883], [5.443, 7.401, 6.434], [1.288, 0.948, 5.155], [2.732, 4.308, 1.646], [3.257, 8.821, 6.597], [8.501, 1.93, 4.668]], "H": [[2.793, 3.088, 8.219], [7.339, 4.508, 7.586], [2.552, 4.527, 5.427], [3.138, 6.724, 5.735], [4.074, 3.095, 5.765], [0.985, 6.025, 4.344], [4.648, 5.642, 5.746], [0.52, 4.779, 8.401], [0.984, 5.938, 2.551], [6.559, 5.469, 1.031], [8.23, 6.696, 2.038], [4.974, 2.701, 7.149], [0.856, 6.605, 5.88], [6.683, 4.327, 8.932], [1.92, 6.169, 0.066], [2.194, 6.757, 7.498], [0.558, 3.354, 3.899], [8.414, 4.306, 1.914], [2.344, 4.234, 6.912], [6.336, 2.707, 3.568], [0.184, 6.714, 7.603], [6.01, 2.567, 5.351], [1.102, 4.404, 4.844], [5.678, 4.462, 5.521], [7.609, 6.467, 0.373], [0.46, 7.135, 1.201], [4.346, 8.615, 3.38], [3.787, 5.388, 7.446], [5.08, 4.449, 7.794]], "N": [[7.875, 5.001, 4.319], [2.056, 4.083, 4.641], [4.595, 5.306, 8.059], [7.276, 5.051, 6.74], [6.588, 3.318, 2.784], [8.988, 2.816, 3.525], [3.396, 2.352, 6.031], [4.724, 4.724, 5.317], [1.051, 6.87, 4.906]]}}, "structure_relaxed_by_dft": {"cubic_cell_side_angstrom": 9.191, "positions_angstrom": {"B": [[4.435, 7.94, 7.722], [8.376, 7.374, 7.387], [7.961, 3.884, 3.201], [0.935, 8.161, 1.054], [0.417, 2.476, 7.75], [3.35, 6.272, 3.539], [2.54, 7.158, 4.841], [2.801, 4.596, 3.44], [7.378, 2.257, 7.633], [0.625, 2.332, 6.07], [8.296, 9.01, 6.743], [6.785, 0.582, 1.532], [7.819, 4.36, 5.632], [6.74, 0.595, 7.701], [4.522, 3.941, 1.231], [5.387, 7.659, 0.003], [5.479, 6.588, 7.847], [2.806, 8.95, 4.922], [2.773, 1.33, 8.866], [4.434, 1.37, 9.023], [8.702, 8.809, 3.278], [3.3, 0.831, 1.231], [5.878, 8.925, 4.189], [4.248, 0.328, 3.989], [7.433, 0.595, 4.268], [6.739, 3.241, 8.96], [3.935, 3.505, 2.797], [7.128, 7.168, 8.712], [3.52, 1.333, 7.182], [3.838, 1.78, 2.841], [8.965, 7.543, 4.426], [2.796, 5.96, 0.8], [6.623, 8.993, 5.826], [5.069, 1.309, 1.503], [5.472, 5.389, 1.386], [6.647, 8.829, 0.133], [4.458, 4.863, 3.883], [7.943, 7.328, 2.932], [5.253, 2.709, 0.441], [2.296, 8.723, 1.874], [0.608, 0.809, 6.891], [7.523, 6.413, 4.299], [8.955, 3.247, 1.238], [2.101, 1.24, 2.442], [8.329, 2.652, 8.991], [5.185, 0.03, 6.819], [4.468, 6.77, 1.091], [6.535, 2.288, 1.53], [5.705, 2.323, 7.995], [6.245, 7.295, 3.403], [6.949, 1.941, 5.137], [3.135, 8.108, 3.486], [2.687, 1.308, 4.061], [0.513, 0.319, 2.115], [7.83, 7.61, 5.804], [6.207, 7.379, 5.093], [8.119, 8.72, 8.453], [4.198, 5.249, 0.274], [5.03, 6.276, 2.803], [8.059, 2.769, 6.062], [2.713, 7.939, 7.822], [6.997, 8.836, 2.861], [2.187, 2.54, 5.195], [2.138, 8.866, 0.004], [3.116, 7.092, 2.076], [0.111, 0.152, 0.266], [1.128, 1.113, 8.528], [0.411, 3.82, 9.024], [1.958, 3.359, 7.152], [1.476, 3.301, 1.178], [8.38, 1.565, 1.153], [1.792, 2.752, 8.812], [6.983, 6.462, 6.943], [5.255, 0.054, 8.486], [5.45, 4.296, 2.628], [2.134, 5.706, 2.367], [2.166, 0.267, 7.448], [0.516, 2.106, 2.275], [9.052, 0.082, 4.943], [5.337, 7.42, 6.403], [1.331, 0.892, 5.211], [2.749, 4.268, 1.648], [3.409, 8.961, 6.487], [8.586, 1.904, 4.701]], "H": [[2.711, 3.448, 8.405], [7.297, 4.56, 7.573], [2.661, 4.529, 5.384], [3.06, 6.664, 5.794], [3.893, 3.25, 6.208], [0.934, 5.948, 4.165], [4.78, 5.619, 5.714], [0.417, 4.926, 8.61], [0.961, 5.859, 2.497], [6.584, 5.491, 1.054], [8.285, 6.711, 1.998], [5.258, 2.724, 6.988], [0.83, 6.4, 5.762], [6.74, 4.417, 8.969], [1.999, 6.159, 9.164], [2.159, 6.958, 7.459], [0.603, 3.319, 3.901], [8.424, 4.263, 1.943], [1.882, 4.542, 6.994], [6.313, 2.687, 3.54], [0.194, 6.762, 7.519], [5.804, 2.256, 5.104], [1.159, 4.422, 4.882], [5.636, 4.279, 5.52], [7.671, 6.382, 0.208], [0.566, 7.061, 1.006], [4.235, 8.648, 3.022], [3.814, 5.38, 7.4], [5.125, 4.44, 7.725]], "N": [[7.873, 4.949, 4.296], [2.088, 4.053, 4.67], [4.628, 5.286, 8.008], [7.321, 5.089, 6.71], [6.618, 3.285, 2.759], [9.032, 2.772, 3.542], [3.117, 2.606, 6.45], [4.728, 4.683, 5.318], [1.022, 6.734, 4.81]]}}, "notes_on_the_results": {"known_limit": "A later test found that the cells of amorphous B₆₉H₂₄N₇ at 2.274 g/cm³ (a packing of 99) have partly unmixed. On average, B is 89% of the atoms in a cell's richer half and 50% in the other, where a random mix would give about 76% and 62%. The means over the cells may therefore depend on their size, and needn't be a uniform film's. "}, "run_times": ["melt and quenches on learned NEPs in LAMMPS, and an anneal on PET-MAD-S 1.6, 6 runs (120 to 122 atoms): 6,726 to 7,407 s each on 4 vCPUs (AMD EPYC).", "r²SCAN+rVV10 relaxation in VASP, 6 runs (120 to 122 atoms): 599 to 1,085 s each on 16 vCPUs (AMD EPYC, Intel Xeon).", "r²SCAN response to a field in VASP, with no result, 2 runs: 1,529 to 2,334 s each on 16 vCPUs (AMD EPYC).", "r²SCAN+rVV10 elastic constants in VASP, 6 runs (120 to 122 atoms): 883 to 1,505 s each on 16 vCPUs (AMD EPYC).", "HSE06 levels in VASP, 4 runs (120 to 122 atoms): 39 to 93 s each on 16 vCPUs (AMD EPYC, Intel Xeon).", "r²SCAN optical spectrum in VASP, 4 runs (120 to 122 atoms): 169 to 318 s each on 16 vCPUs (AMD EPYC, Intel Xeon).", "r²SCAN response to a field in VASP, 2 runs (120 to 122 atoms): 695 to 881 s each on 16 vCPUs (AMD EPYC).", "r²SCAN+rVV10 force constants in VASP, with no result: 676 s on 16 vCPUs (AMD EPYC).", "r²SCAN+rVV10 force constants in VASP (122 atoms): 1,094 s on 16 vCPUs (Intel Xeon)."]}